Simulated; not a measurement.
{"formula": "SrAuGa", "space_group": "Imm2", "property": "optical response and colour of a metal", "method": {"name": "r²SCAN", "program": "our DFT code", "known_error": "In our tests on 21 metals, its reflectance near 633 nm missed the measured one by 4 percentage points in the median, but by 19 to 28 in copper, TiN and AuAl₂, and in an earlier test by 38 in VN."}, "notes": ["The spectrum is that of independent particles, without local fields or spin–orbit coupling. The free electrons' damping isn't calculated, but taken as 0.1 eV. The transitions between bands are smeared by 0.1 eV, and their lifetimes, which would smooth peaks and dips, are left out.", "A reflectance is a flat surface's at normal incidence, and the colour is that of its mirror reflection in daylight. They and ε are means over polarisations. The film is free-standing and has that mean ε, and the sunlight is AM1.5G. The sphere is far smaller than the wavelength, and a value for a range is a mean over photon energy. The dip is the lowest clear local minimum from 390 to 750 nm, and its place is only rough.", "r²SCAN puts the filled d bands of Au too high, so any transitions from them begin too low, in a true metal by some tenths of an eV.", "The lowest plasmon is taken as the first energy at which ε₁ rises through zero with an ε₂ under 2, or under 5 if that zero is sharp. The strongest peak of energy loss can lie far higher. Over 8 eV ε₁ often grazes zero, so the plasmon can be many eV wide, and another zero could have counted. Its energy hasn't been tested against measurement."], "caution": "The crystal's structure or ground state is in some doubt; see the notes after the results.", "structure": {"cell": {"a": 4.601, "b": 7.833, "c": 7.952}, "sites": [["Sr", "2a", 0, 0, 0], ["Sr", "2b", 0, 0.5, 0.0883], ["Au", "4d", 0, 0.2166, 0.3837], ["Ga", "4d", 0, 0.3178, 0.7148]], "relaxed_in": "r²SCAN", "starting_structure": "a calculated one from the Open Quantum Materials Database"}, "values": {"unscreened_plasma_energy_of_free_electrons_eV": 3.71, "least_unscreened_plasma_energy_over_polarisations_eV": 2.19, "polarisation_of_plasmon_and_onset": "along a", "lowest_plasmon_eV": 11.36, "interband_onset_eV": null, "reflectance_percent": {"450 nm": 60, "550 nm": 57, "633 nm": 54, "650 nm": 55}, "permittivity_at_633_nm": {"ε1": -1.2, "ε2": 17}, "dip_in_reflectance": {"wavelength_nm": 610, "reflectance_percent": 52}, "interband_ε2": {"0.5 eV": 38, "0.75 eV": 18, "1 eV": 22, "1.25 eV": 23, "1.5 eV": 27, "2 eV": 17, "3 eV": 7.1, "5 eV": 5.3}, "plasmonic_quality_−ε1/ε2_at_633_nm": 0.07, "colour_CIELAB": {"L*": 80, "a*": -3, "b*": -3, "C*": 4}, "sunlight_absorbed_by_an_opaque_piece_percent": 43, "daylight_through_a_10_nm_film_percent": 24, "width_of_hyperbolic_range_eV": 0.0, "absorption_of_a_small_sphere_in_water_um2_per_um3": {"400 to 700 nm": 21, "700 to 1350 nm": 5.0}, "mean_interband_ε2_from_800_to_2500_nm": 24}, "ground_state": {"method": "r²SCAN", "program": "our DFT code", "energy_above_hull_meV_per_atom": 0, "magnetic_order": "none"}, "notes_on_the_results": {"notes": ["The free electrons' plasma energy is 3.71 eV (5.0 along a, 2.2 along b and 3.4 along c). The plasmon is given for light polarised along a, where the crystal conducts best. That polarisation's ε₁ first rises through zero at 3.43 eV, but with an ε₂ of 3.9 that is too damped to count as a plasmon. With such a loss a zero counts only if its width is under a fifth of its energy, and this one's width is 0.99 eV. The lowest zero that is sharp, or has little loss, is the plasmon at 11.36 eV.", "Up to 8 eV, the mean ε₂ of the transitions between bands has local peaks of 28 at 1.4 eV and 7.2 at 4.2 eV. For light polarised along a, the ε₂ of the transitions between bands is already over 1 at 0.3 eV, the lowest energy that is looked at, so no onset is given. A clear window, in which it stays under 1 just above the plasmon, is looked for only where the plasmon lies under 5 eV.", "At 633 nm, by axis, ε is −6.4 + 14i along a, 4.0 + 18i along b and −1.1 + 19i along c. Depending on the polarisation, it reflects 59% along a, 49% along b and 54% along c, a contrast of 10 points.", "Between 0.5 and 5 eV, a small sphere of it in water absorbs with its most prominent peak at 3.24 eV, where its cross-section for each volume is 66 μm² per μm³ and ε is −2.5 + 3.3i for the polarisation that absorbs most. By 5 eV that cross-section has risen further, to 93. The sphere's plasmon needs ε₁ near −3.5 and a small ε₂.", "From 0.49 eV to 2.25 eV, ε₁ is negative for one polarisation and positive for another, and that is the widest of several such stretches. But to count as hyperbolic it has to be larger in size than ε₂ in both, and no such range is 0.05 eV wide. Within that stretch it comes nearest at 0.82 eV, where ε is −12 + 27i along a, 6.9 + 14i along b and −9.4 + 17i along c.", "The remaining notes are on the crystal's structure and ground state.", "Only estimates put some other structures of this formula higher, so one may still be lower. They rest partly on a stored DFT result in VASP's r²SCAN, shifted by a fit to the scale of our DFT code's r²SCAN, and partly on a structure that a learned potential relaxed, and DFT didn't."]}, "run_times": {"this_property": ["Our DFT code, r²SCAN single point with independent-particle optics (6 atoms, 500 k-points, 51 empty bands): 17 min on 4 vCPUs (AMD EPYC)."]}}